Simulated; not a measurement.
{"formula": "CdAlAsSe", "space_group": "R3m", "property": "point defect", "of": {"defect": "Li on Cd's site"}, "method": {"name": "HSE06 supercell at one k-point, with the atoms held where r²SCAN+rVV10 left them after a search in PBEsol, and corrected for its size", "program": "VASP 6.6.1, with our DFT code for the band gap and the permittivities, and pydefect 0.10.1 for the correction", "known_error": "Only two deep acceptors' levels were checked, which were 0.06 and 0.13 eV deeper than measured; it binds localised holes less deeply than our study in r²SCAN, by up to 2 eV in the widest gaps."}, "notes": ["Charges from +1 to −1 were calculated, in a supercell of 48 atoms whose images lie 11.0 Å apart. There, at one mean-value k-point, away from Γ, VASP relaxed six defect structures with PBEsol, and then, with r²SCAN+rVV10, the best at each charge that the defect held. A relaxation stops, often at its first step in the second functional, once it is predicted to gain under 4 meV more in the first or 8 meV in the second, and that gain is counted. One that runs out of steps may have up to 50 meV left. The size correction (after Kumagai and Oba) uses a static permittivity of 10.0 to 10.5 by axis.", "Only the nearest neighbours are listed, so longer bonds may be left out.", "The remaining notes are on the crystal's structure and ground state.", "The gap in r²SCAN+rVV10 is typically 20 to 30% too narrow, by our tests."], "caution": "Some of these results are doubtful; see the notes after them.", "structure": {"cell": {"a": 4.104, "c": 20.663}, "sites": [["Cd", "3a", 0, 0, 0], ["Al", "3a", 0, 0, 0.4935], ["As", "3a", 0, 0, 0.1254], ["Se", "3a", 0, 0, 0.6105]], "relaxed_in": "r²SCAN+rVV10", "starting_structure": "a calculated one, made by putting other elements into a structure from the Materials Project or the Crystallography Open Database and relaxing it with the learned potential PET-OMat"}, "values": {"host_band_gap_eV": 2.01, "stable_charges": [0, -1], "further_charges_may_be_stable": true, "transition_levels": [{"charges": "0/-1", "above_valence_band_eV": null, "below_conduction_band_eV": null}]}, "ground_state": {"method": "r²SCAN+rVV10", "program": "our DFT code", "energy_above_hull_meV_per_atom": 11, "magnetic_order": "none"}, "notes_on_the_results": {"notes": ["VASP then ran HSE06 on two of the defect's structures and on the perfect cell, with the atoms held. Those are the states that were stable in r²SCAN or might become so, and the hybrid hasn't tested any other charge. The valence-band top is the perfect cell's highest level, moved by r²SCAN's step from its k-point to the true top, and the gap of 2.0 eV is HSE06's by our DFT code.", "As the Fermi level rises through the gap, the defect's charge goes from 0 to −1. (0/−1) isn't settled: at a charge of 0, the study in r²SCAN, with self-interaction taken out, traps its hole, and the hybrid binds it less than that study does, and by under 0.6 eV if at all, on a structure from that study. It isn't known whether the defect can turn positive.", "Counting from the valence-band top, the study from r²SCAN+rVV10's energies, in the same gap, has (0/−1) at 0.46 eV. That study's energy at a charge of 0 isn't plain r²SCAN's, whose self-interaction tends to spread a carrier. The trapped hole's energy is taken from its orbital, as calculated in the same structure without that carrier.", "At a charge of −1, it has 3 Se at 2.48 Å and 1 As at 2.53 Å, where Cd had 1 As at 2.59 Å and 3 Se at 2.64 Å.", "With self-interaction taken out, the study in r²SCAN traps a hole 0.46 eV from the valence-band top, at a charge of 0. Methods can differ by half an eV or more on such a carrier, even on one structure.", "These further numbers aren't settled. A state at a charge of 0 isn't counted, since a carrier is bound less than in r²SCAN with its self-interaction taken out. If it is counted, then by HSE06's own states, at 0 and −1, (0/−1) lies 0.27 eV above the valence-band top.", "No starting structure put a second hole into the first one's distortion, so a state with two may lie lower than any here, which would deepen its level or add one."]}, "run_times": {"this_property": ["Our DFT code, r²SCAN single point, 2 runs (4 atoms): 6 s (108 k-points) and 7 s (400 k-points) on 4 vCPUs (Intel Xeon 6975P-C).", "Our DFT code, r²SCAN single point with band energies, 3 runs (4 atoms): from 4 s (108 k-points, bands at 3 k-points) to 10 s (108 k-points, bands at 68 k-points) on 4 vCPUs, summing to 21 s.", "Our DFT code, HSE06 single point (4 atoms, 108 k-points): 13 s on 16 vCPUs (AMD EPYC).", "Our DFT code, r²SCAN DFPT Γ-point phonons, permittivity and Born charges with their ground state (4 atoms, 196 k-points, 9×9×9 k-mesh for the density and further k-points of its own for the field's response): 78 s on 4 vCPUs (AMD EPYC).", "pydefect, finite-size charge corrections, 9 runs: 2 to 3 s each on 4 vCPUs, summing to 20 s.", "Its runs, timed or not, include those on the perfect crystal, and the semilocal search for the defect's structures."]}}